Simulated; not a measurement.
{"formula": "YCr3(BO3)4", "space_group": "R32", "property": "relaxed structure and formation energy", "method": {"name": "r²SCAN+U (U = 1 eV on Cr)", "program": "dft", "known_error": "On oxides and halides with a U in our tests, it missed measured formation enthalpies by 0.03 eV per atom and volumes by 1% on average. Its competing phases and elements may have used one too. Put on one zero, their energies agreed within 0.13 meV per atom in nine of ten, but about one magnetic run in fifty ended in another state."}, "notes": ["A learned potential took the relaxation's first steps, and DFT finished it. No distortion of lower symmetry was looked for, except any that an order of spins or orbitals brings, so the crystal may be unstable against one.", "The hull is built from a list of measured and predicted phases of these elements, in the same method. Most of those were relaxed by a learned potential and then loosely by DFT, which in a few left the potential's cell as it was.", "The energies of the metals with a U, and of O₂, F₂ and Cl₂, each have a shift that is fitted to measured formation enthalpies.", "A label such as B1 counts that element's sites, in the structure's order.", "Our list of phases has no other structure of this formula, so none was compared.", "In our tests on oxides, the gap in r²SCAN with a U missed measured ones by 0.5 eV on average, and was about as often too wide as too narrow.", "r²SCAN+U can choose the wrong magnetic order, or give one to a crystal that really has none."], "structure": {"cell": {"a": 9.474, "c": 7.484}, "sites": [["Y", "3a", 0, 0, 0], ["Cr", "9d", 0.5547, 0, 0], ["B", "3b", 0, 0, 0.5], ["B", "9e", 0.4441, 0, 0.5], ["O", "9e", 0.5897, 0, 0.5], ["O", "9e", 0.8549, 0, 0.5], ["O", "18f", 0.0283, 0.2134, 0.1814]], "relaxed_in": "r²SCAN+U (U = 1 eV on Cr)", "before_relaxation": {"source": "a guess, made by putting other elements into a known structure and scaling its cell", "space_group": "R32", "cell": {"a": 9.642, "c": 7.708}, "sites": [["Y", "3a", 0, 0, 0], ["Cr", "9d", 0.5554, 0, 0], ["B", "3b", 0, 0, 0.5], ["B", "9e", 0.4421, 0, 0.5], ["O", "9e", 0.5871, 0, 0.5], ["O", "9e", 0.8559, 0, 0.5], ["O", "18f", 0.0285, 0.2173, 0.1875]]}}, "values": {"formation_energy_eV_per_atom": -2.765, "energy_above_hull_meV_per_atom": 14, "band_gap_eV": 3.22, "gap_is_direct": false, "least_direct_gap_eV": 3.29, "density_g_per_cm3": 4.11, "volume_Å3_per_atom": 9.7, "magnetic_order": "ferromagnetic", "kind_of_order_is_decided_in_this_method": true, "net_moment_μB_per_formula_unit": 9.0, "dimensions_of_bonding": 3, "is_polar": false, "nearest_neighbours_Å": {"B–O": 1.37, "Cr–O": 1.96, "Y–O": 2.34}, "neighbours": {"Y": "6 O at 2.34 Å [distorted YO₆ trigonal prism; 6 more O at 3.12 Å]", "Cr": "6 O (2 at 1.96, 2 at 1.99 and 2 at 2.00 Å) [CrO₆ octahedron, angles 78 to 100°]", "B1 and B2": "3 O at 1.37 to 1.38 Å", "O1 and O2": "1 B at 1.37 to 1.38 Å and 2 Cr at 1.99 to 2.00 Å", "O3": "1 B at 1.37 Å, 1 Cr at 1.96 Å (B–O–Cr 131°) and 1 Y at 2.34 Å"}, "shortest_distances_of_other_pairs_Å": {"Cr–Cr": 3.1, "Y–Cr": 3.74}, "lowest_mixture_of_other_formulas": [{"formula": "CrBO3", "space_group": "R-3c", "share_of_atoms": 0.75, "formation_energy_eV_per_atom": -2.55, "structure_is_from": "the Materials Project"}, {"formula": "YBO3", "space_group": "Cmcm", "share_of_atoms": 0.25, "formation_energy_eV_per_atom": -3.466, "structure_is_from": "the Materials Project"}], "energy_above_that_mixture_meV_per_atom": 14}, "notes_on_the_results": {"notes": ["Through its 6 O, Y shares corners with 6 Cr and 6 B. Through its 6 O, Cr shares edges with 2 Cr, and corners with 2 Y and 6 B. Through its 3 O, B1 shares corners with 6 Cr. Through its 3 O, B2 shares corners with 2 Y and 4 Cr.", "The formation energy is relative to hcp Y (ferromagnetic in r²SCAN, unlike the real metal; the moments lower that metal by about 40 meV per Y atom), Cr's fitted energy, α-rhombohedral B and O₂'s fitted energy.", "Occupations of the d shells' natural orbitals, out of 1 for each spin, with U = 1 eV on Cr: Cr, majority 0.98 × 3, 0.29 × 2 and minority 0.23 × 2, 0.08, 0.07 × 2.", "The band gap is indirect, from a point near k = (0, 0, 0.86) to Γ. Both edges of the gap belong to the majority spin. The least direct gap within one spin lies at Γ. Here k is in the reciprocal axes of the conventional cell."]}, "run_times": {"relaxation_and_ground_state": ["The learned potential PET-OMat, first guess at the structure, which DFT may not use (20 atoms): 23 s on 4 vCPUs (Intel Xeon).", "r²SCAN+U single point, 6 runs: from 13 s (20 atoms, 54 k-points, light settings) to 37 s (40 atoms, 3×3×3 k-mesh, spin-polarised, light settings) on 4 vCPUs (AMD EPYC), summing to 2.0 min.", "r²SCAN+U single point, 13 runs (spin-polarised): from 13 s (20 atoms, 6×6×6 k-mesh) to 2.0 min (40 atoms, 128 k-points) on 16 vCPUs (AMD EPYC), summing to 6.9 min.", "r²SCAN+U relaxation (20 atoms, 54 k-points, spin-polarised, 6 steps): 13 s on 16 vCPUs (AMD EPYC).", "r²SCAN+U single point with band energies, 2 runs (20 atoms, 256 k-points, spin-polarised): 17 s (bands at 9 k-points) and 40 s (bands at 64 k-points) on 16 vCPUs (AMD EPYC).", "Together these used 2.3 vCPU-hours."]}}